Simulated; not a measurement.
{"step": "CHCHO* → HCO* + CH*", "face": "W(110)", "about": "Part of a network of reactions for the thermal atomic layer deposition of W on itself. The slab was cut from the crystal at rev-vdW-DF2's lattice (a = 3.172 Å), and is 6.7 Å thick, with its lowest 50% of atoms held. In rev-vdW-DF2's tests of this slab with Cl, CO and an adatom, a finer k-mesh than the energies' moved an energy of adsorption by up to 0.04 eV (2.1%), a wider cell (where the site was the same) by 0.010 eV (0.5%), and more held layers by 0.02 eV (0.8%), where the percentages are of those energies' mean size.", "method": "Plane-wave PAW DFT in our DFT code. rev-vdW-DF2 made the structures and vibrations, from starts that learned potentials proposed, and r²SCAN+rVV10, optB88-vdW and RPBE are single points on those structures. optB88-vdW is close kin to rev-vdW-DF2, so their agreement shows little, and RPBE has no dispersion, so it binds large fragments too weakly. A star marks what is adsorbed. Each fragment is alone in its cell on a clean face, where a film that grows is crowded and rough. Energies are electronic, with no zero-point energy unless they say so. The slab is W64, with its lowest 32 atoms held, in a cell of 1.14 nm² by 22.5 Å, with a dipole correction. Its k-mesh is 3×3 for structures and 3×3 for energies, which are extrapolated from a Gaussian smearing of 0.2 eV. Each energy had a search for lower electronic states. rev-vdW-DF2's also tested for a magnet, and the other methods have spin only where it found one. Wavenumbers are with the slab held still, so by the reduced mass the stretch of a bond to one of its atoms is too low, by up to about half where that atom is much the lighter. Reactants and products are each at their lowest found, and apart, from runs that aren't among those timed here. Atoms count as bonded within 1.22 times the sum of their covalent radii plus 0.1 Å, and hollows of different stacking aren't told apart.", "search": "The learned potential PET-MAD began 18 scans and 40 guesses with the bonds half made, and refined the lowest, which it also tried at 24 other places. Another learned potential climbed from 32 copies of the lowest tops. DFT tried 2 of the lowest paths, and a lower one may exist. Moves between sites and conformers are taken to be faster than the step. One calculator jumped between all these structures, which is the likely cause of any warning on its trajectory's energy.", "known_errors": ["Against 15 barriers of small molecules on Ru, Rh, Ir and NiAl, derived from measurements (three are those of functionals that match molecular beams, one of them RPBE), the mean absolute error was 0.41 eV (46% of the mean size) in rev-vdW-DF2, 0.50 (55%) in r²SCAN+rVV10, 0.35 (39%) in optB88-vdW and 0.16 (18%) in RPBE. On average rev-vdW-DF2 put the 7 from the gas 0.56 eV (77%) too low, the 5 splittings on the surface 0.29 eV (31%) too low and the 3 recombinations 0.28 eV (22%) too high. In rev-vdW-DF2, 29 differences between them of over 0.2 eV (0.87 on average) were 58% off, and 86% had the right sign. So rev-vdW-DF2 missed our pass mark (0.2 eV and 25%, with differences under 50% off and 85% right in sign). RPBE met it. Trends between faces are barely tested. No measured case had a halogen, a precursor or a large ligand, or was on Mo or a silicide.", "A random 162 steps were searched again on PET-MAD alone, about three times as hard and from another seed. In rev-vdW-DF2 its top was over 0.1 eV lower (about 14% of a typical barrier) in 24, and that much higher in 11. Only 10 of the lower ones were converged saddles that lead to the products, and those were at most 0.5 eV lower.", "As a test of the program alone, VASP made r²SCAN+rVV10 single points on the same structures for 1099 steps of smaller fragments without spin. Its barriers differed from our DFT code's by a mean 0.004 eV (0.6% of their mean size), and by at most 0.03."], "outcome": "The top is a saddle that was converged on DFT's forces, with a negative curvature along its mode. DFT relaxations from its two sides gave the structures before and after it. Those could stop at 0.05 eV/Å, so either may be a shelf and no true minimum.", "top_above_the_reactants_eV": {"rev-vdW-DF2": 0.62, "r²SCAN+rVV10": 0.61, "optB88-vdW": 0.6, "RPBE": 0.62, "range": "0.02 eV, 3% of their mean size (0.02 eV without RPBE)"}, "reaction_energy_eV": {"rev-vdW-DF2": -0.85, "r²SCAN+rVV10": -1.01, "optB88-vdW": -0.86, "RPBE": -0.89, "range": "0.16 eV, 18% of their mean size (0.16 eV without RPBE)", "signs": "agree"}, "rates": {"about": "By transition-state theory, at kT/h over the highest in free energy of the top and the two sides, with no tunnelling, diffusion or count of equivalent paths. Where two fragments meet, a constant is per site, and is to be multiplied by both coverages. The adsorbate's atoms vibrate harmonically on a rigid slab, with imaginary modes and those under 50 cm⁻¹ raised to that, which understates the entropy of what is loosely bound.", "°C": [200, 300, 400], "forward": {"rev-vdW-DF2_zero_point_change_to_the_top_eV": -0.05, "rev-vdW-DF2_prefactor_over_the_top_at_300_°C_per_s": "6.7e+12", "log10_rate_constant_per_s": {"rev-vdW-DF2": [6.7, 7.8, 8.6], "r²SCAN+rVV10": [6.9, 7.9, 8.7], "optB88-vdW": [6.9, 8.0, 8.7], "RPBE": [6.7, 7.8, 8.6], "range": [0.2, 0.2, 0.1], "range_without_RPBE": [0.2, 0.2, 0.1]}}, "backward": {"rev-vdW-DF2_zero_point_change_to_the_top_eV": 0.02, "rev-vdW-DF2_prefactor_over_the_top_at_300_°C_per_s": "4.9e+12", "log10_rate_constant_per_s": {"rev-vdW-DF2": [-3.2, -0.4, 1.5], "r²SCAN+rVV10": [-4.7, -1.7, 0.4], "optB88-vdW": [-3.1, -0.3, 1.6], "RPBE": [-3.6, -0.7, 1.3], "range": [1.6, 1.4, 1.2], "range_without_RPBE": [1.6, 1.4, 1.2]}}}, "in_rev-vdW-DF2": {"apart": {"CHCHO*": "C to 3 W; C to 2 W; O to 2 W", "CH*": "C to 4 W", "HCO*": "C to 3 W; O to 2 W"}, "along_the_path": {"before": {"eV_against_the_top_on_the_structures_mesh": -0.4, "parting_C1–C3_Å": 1.47, "bonded": "C to 3 W; C to 2 W; O to 2 W"}, "top": {"eV_against_the_top_on_the_structures_mesh": 0.0, "parting_C1–C3_Å": 1.95, "bonded": "C to 3 W; C to 1 W; O to 2 W"}, "after": {"eV_against_the_top_on_the_structures_mesh": -1.28, "parting_C1–C3_Å": 3.19, "bonded": "C to 4 W; C to 3 W; O to 2 W"}}, "at_the_top": {"bonds_to_the_slab_Å": {"C1–W(s)": [2.1, 2.23, 2.29], "C3–W(s)": [2.09], "O5–W(s)": [2.13, 2.18]}, "own_bonds_Å": {"C1–H2": 1.1, "C3–H4": 1.1, "C3–O5": 1.4}, "bader_charge_e": -1.69, "bader_charges_e": {"C1": -0.89, "H2": 0.08, "C3": 0.15, "H4": 0.07, "O5": -1.1}, "work_function_eV": {"clean": 5.02, "with_it": 4.72}, "d_band_centre_of_the_bonded_atoms_when_clean_eV": 0.0, "largest_move_of_a_slab_atom_Å": 0.16, "wavenumbers_cm-1": "400i 217 238 323 405 451 539 564 653 830 915 965 1204 2946 3006", "structure_Å": "C1 0.00 0.00 1.39; H2 -0.16 0.21 2.46; C3 0.59 -1.81 1.81; H4 0.98 -1.84 2.84; O5 -0.66 -2.43 1.70; W(s) -1.39 -1.16 0.09; W(s) 1.53 -1.10 0.08; W(s) 0.59 1.48 0.03; W(s) -0.33 -3.74 0.06"}}, "run_times": ["a search for a fragment's poses with the learned potential PET-MAD (69 atoms): 256 s on 16 vCPUs (Intel Xeon).", "a search for a step's saddles with the learned potential PET-MAD (69 atoms): 505 s on 16 vCPUs (AMD EPYC).", "rev-vdW-DF2 search for a saddle and its ends in our DFT code, with the learned potential PET-MAD choosing the steps (69 atoms): 1,129 s on 16 vCPUs (AMD EPYC).", "rev-vdW-DF2 relaxation of a slab in our DFT code (64 atoms): 78 s on 16 vCPUs (Intel Xeon).", "rev-vdW-DF2 single point on a slab in our DFT code, with a search for lower electronic states, 3 runs (64 to 69 atoms): 35 to 815 s each on 16 vCPUs (AMD EPYC, Intel Xeon).", "r²SCAN+rVV10 single point on a slab in our DFT code, with a search for lower electronic states, 2 runs (64 to 69 atoms): 190 to 196 s each on 16 vCPUs (AMD EPYC, Intel Xeon).", "optB88-vdW single point on a slab in our DFT code, with a search for lower electronic states, 2 runs (64 to 69 atoms): 46 to 75 s each on 16 vCPUs (AMD EPYC).", "RPBE single point on a slab in our DFT code, with a search for lower electronic states, 2 runs (64 to 69 atoms): 36 to 42 s each on 16 vCPUs (AMD EPYC).", "searches for saddles and their ends with a learned potential, and not DFT (69 atoms): 17 s on one shared H100.", "rev-vdW-DF2 force constants of an adsorbate by finite differences in our DFT code (69 atoms): 1,042 s on 16 vCPUs (Intel Xeon)."]}